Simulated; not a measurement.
{"formula": "GdPdSn", "space_group": "Pnma", "property": "Bader charges", "method": {"name": "r²SCAN, with Bader's analysis of the density", "program": "our DFT code", "known_error": "In our tests on over 100 crystals, our DFT code's and VASP's mean charges of an element differed by 0.01 e in the median, and by about 0.3 e at most, in perchlorates, where our DFT code's match a calculation with all the electrons."}, "notes": ["A Bader charge is not an oxidation state: in a salt it's usually smaller, and in an alloy it also counts how the atoms share the space.", "Our own script averages the atoms' charges, and gives any maximum of the density on a bond between two like atoms of a non-metal or metalloid to those atoms.", "Electrons between the atoms, as in an electride, count as an atom's unless the density has a maximum there.", "The values leave out spin–orbit coupling.", "The remaining notes are on the crystal's structure and ground state.", "r²SCAN can choose the wrong magnetic order in a metal."], "caution": "The crystal's structure or ground state is in some doubt; see the notes after the results.", "structure": {"cell": {"a": 7.31, "b": 4.646, "c": 7.942}, "sites": [["Gd", "4c", -0.0109, 0.25, 0.2048], ["Pd", "4c", 0.2022, 0.25, 0.5838], ["Sn", "4c", 0.308, 0.25, 0.912]], "relaxed_in": "r²SCAN", "starting_structure": "a measured one from the Crystallography Open Database"}, "values": {"mean_charges_e": {"Gd": 1.57, "Pd": -1.16, "Sn": -0.4}, "mean_basin_volumes_Å3": {"Gd": 18.5, "Pd": 23.9, "Sn": 25.0}}, "ground_state": {"method": "r²SCAN", "program": "our DFT code", "energy_above_hull_meV_per_atom": 0, "magnetic_order": "antiferromagnetic"}, "notes_on_the_results": {"notes": ["The remaining notes are on the crystal's structure and ground state.", "Learned potentials relaxed some other structures of this formula and put them higher, and DFT didn't calculate them, so one may still be lower."]}, "run_times": {"this_property": ["Our DFT code, r²SCAN single point with Bader charges (24 atoms, 160 k-points, spin-polarised): 2.1 min on 16 vCPUs (AMD EPYC)."]}}